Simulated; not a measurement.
{"formula": "KCuMn2Br8", "space_group": "P-3", "property": "relaxed structure and formation energy", "method": {"name": "r²SCAN+U+rVV10 (U = 1.7 eV on Mn)", "program": "dft", "known_error": "On oxides and halides with a U in our tests, it missed measured formation enthalpies by 0.03 eV per atom and volumes by 2% on average. Its competing phases and elements may have used any of our builds. Put on one zero, their energies agreed within 0.13 meV per atom in nine of ten, but about one magnetic run in fifty ended in another state."}, "notes": ["A learned potential took the relaxation's first steps, and DFT finished it. No distortion of lower symmetry was looked for, except any that an order of spins or orbitals brings, so the crystal may be unstable against one.", "The hull is built from a list of measured and predicted phases of these elements, in the same method. Most of those were relaxed by a learned potential and then loosely by DFT, which in a few left the potential's cell as it was.", "The energies of the metals with a U, and of O₂, F₂ and Cl₂, each have a shift that is fitted to measured formation enthalpies.", "A label such as Br1 counts that element's sites, in the structure's order.", "The formation energy is relative to bcc K, fcc Cu, Mn's fitted energy and solid Br₂.", "Our list of phases has no other structure of this formula, so none was compared.", "r²SCAN binds monovalent Cu in halides too weakly against divalent Cu and the metal, by 0.3 to 0.5 eV for each Cu atom in our tests against measurement. So it makes the real CuCl, CuBr and CuI unstable, and halides with less Cu too stable.", "r²SCAN+U+rVV10 can choose the wrong magnetic order, or give one to a crystal that really has none."], "caution": "Some of these results are doubtful; see the notes after them.", "values": {"formation_energy_eV_per_atom": -0.977, "energy_above_hull_meV_per_atom": 100, "band_gap_eV": 0.0, "states_at_fermi_level_per_eV_per_atom": 0.15, "unenhanced_sommerfeld_coefficient_mJ_per_K2_per_mol_of_atoms": 0.35, "density_g_per_cm3": 4.15, "volume_Å3_per_atom": 28.39, "magnetic_order": "ferrimagnetic", "kind_of_order_is_decided_in_this_method": true, "net_moment_μB_per_formula_unit": 8.0, "dimensions_of_bonding": 3, "is_polar": false, "nearest_neighbours_Å": {"Mn–Br": 2.44, "Cu–Br": 2.52, "K–Br": 3.63}, "neighbours": {"K": "12 Br (6 at 3.63 and 6 at 3.82 Å) [KBr₁₂ cuboctahedron]", "Cu": "6 Br at 2.52 Å [CuBr₆ octahedron]", "Mn": "4 Br (1 at 2.44 and 3 at 2.50 Å) [MnBr₄ tetrahedron, angles 103 to 115°]", "Br1": "1 Mn at 2.44 Å and 3 K at 3.82 Å", "Br2": "1 Mn at 2.50 Å, 1 Cu at 2.52 Å (Mn–Br–Cu 120°) and 1 K at 3.63 Å"}, "lowest_mixture_of_other_formulas": [{"formula": "MnBr2", "space_group": "P-3m1", "share_of_atoms": 0.375, "formation_energy_eV_per_atom": -1.259, "structure_is_from": "the Materials Project"}, {"formula": "CuBr2", "space_group": "C2/m", "share_of_atoms": 0.25, "formation_energy_eV_per_atom": -0.422, "structure_is_from": "the Materials Project"}, {"formula": "KMnBr3", "space_group": "Pnma", "share_of_atoms": 0.208, "formation_energy_eV_per_atom": -1.572, "structure_is_from": "the Materials Project"}, {"formula": "KBr3", "space_group": "Pnma", "share_of_atoms": 0.167, "formation_energy_eV_per_atom": -1.036, "structure_is_by_analogy": true}], "energy_above_that_mixture_meV_per_atom": 100}, "structure": {"cell": {"a": 6.611, "c": 8.999}, "sites": [["K", "1a", 0, 0, 0], ["Cu", "1b", 0, 0, 0.5], ["Mn", "2d", "1/3", "2/3", 0.2699], ["Br", "2d", "1/3", "2/3", -0.0012], ["Br", "6g", -0.0288, 0.2924, 0.3343]], "relaxed_in": "r²SCAN+U+rVV10 (U = 1.7 eV on Mn)", "before_relaxation": {"source": "a calculated one from the Alexandria database", "space_group": "P-3", "cell": {"a": 6.852, "c": 9.317}, "sites": [["K", "1a", 0, 0, 0], ["Cu", "1b", 0, 0, 0.5], ["Mn", "2d", "1/3", "2/3", 0.2653], ["Br", "2d", "1/3", "2/3", 0.0098], ["Br", "6g", 0.0089, 0.3084, 0.3333]]}}, "notes_on_the_results": {"notes": ["The states at the Fermi level are averaged over about 0.1 eV. Its bands overlap so little that this average may be what gives it most of them, so they and the Sommerfeld coefficient are only rough.", "Through its 6 Br, Cu shares corners with 6 Mn. Through its 4 Br, Mn shares corners with 3 Cu. That count leaves out K.", "The Mn ions lie on a symmetry axis and, by a rough count from the net moment, may have their d level partly filled, and no run started from a Jahn–Teller distortion that alternates from ion to ion. So r²SCAN+U+rVV10 could have missed a gap that needs such a distortion, or an order of the orbitals or charges.", "Occupations of the d shells' natural orbitals, out of 1 for each spin, with U = 1.7 eV on Mn: Mn, majority 1.00 × 2, 0.98 × 2, 0.97 and minority 0.10, 0.08 × 2, 0.04 × 2.", "The electrons with a U may settle in several states, and this is the lowest that a search found in this cell.", "Any gap is under 0.05 eV, as the valence and conduction bands touch or nearly do.", "The crystal comes out as a metal with its U, which suits insulators: a U favours moments, and an order of charges or orbitals that would open a gap can be missed."]}, "run_times": {"relaxation_and_ground_state": ["The learned potential PET-OMat, first guess at the structure, which DFT may not use (12 atoms): 7 s on 4 vCPUs (Intel Xeon).", "r²SCAN+U+rVV10 single point (12 atoms, 24 k-points, spin-polarised): 95 s on 4 vCPUs (Intel Xeon).", "r²SCAN+U+rVV10 single point (24 atoms, 36 k-points, spin-polarised, light settings): 35 s on 16 vCPUs (Intel Xeon).", "r²SCAN+U+rVV10 search for the lowest filling of the orbitals, 2 runs (12 atoms, 9 k-points, spin-polarised, light settings): 19 to 38 s each on 4 vCPUs (Intel Xeon).", "r²SCAN+U+rVV10 single point, 3 runs (12 atoms, spin-polarised): from 9 s (18 k-points, light settings) to 25 s (24 k-points) on 4 vCPUs (Intel Xeon), summing to 52 s.", "r²SCAN+U+rVV10 single point, 14 runs (spin-polarised): from 10 s (12 atoms, 72 k-points, light settings) to 59 s (12 atoms, 288 k-points) on 16 vCPUs (Intel Xeon), summing to 6.3 min.", "r²SCAN+U+rVV10 relaxation, 2 runs (12 atoms, spin-polarised): 18 s (150 k-points, 3 steps) and 44 s (72 k-points, 7 steps) on 16 vCPUs (Intel Xeon).", "r²SCAN+U+rVV10 single point with band energies, 4 runs (12 atoms, 288 k-points, spin-polarised): from 13 s (bands at 16 k-points) to 99 s (bands at 116 k-points) on 16 vCPUs (Intel Xeon), summing to 2.8 min.", "Together these used 3.1 vCPU-hours."]}}